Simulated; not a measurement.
{"fragment": "HCO", "formula": "CHO", "covered_by": "CO*, 10 in the cell, or 9.0 a nm²", "face": "Mo(321)", "about": "Part of a network of reactions for the thermal atomic layer deposition of Mo on itself. The slab was cut from the crystal at rev-vdW-DF2's lattice (a = 3.149 Å), and is 8.2 Å thick, with its lowest 45% of atoms held. It has narrow (110) terraces, between close-packed steps. In rev-vdW-DF2's tests of this slab with Cl, CO and an adatom, a finer k-mesh than the energies' moved an energy of adsorption by up to 0.02 eV (0.9%), a wider cell (where the site was the same) by 0.010 eV (0.5%), and more held layers by 0.007 eV (0.4%), where the percentages are of those energies' mean size.", "method": "Plane-wave PAW DFT in our DFT code. rev-vdW-DF2 made the structures and vibrations, from starts that learned potentials proposed, and r²SCAN+rVV10, optB88-vdW and RPBE are single points on those structures. optB88-vdW is close kin to rev-vdW-DF2, so their agreement shows little. RPBE has no dispersion, so it binds large fragments too weakly, to the slab and to each other. A star marks what is adsorbed. Energies are electronic, with no zero-point energy unless they say so. PET-MAD ran with D3 dispersion. The slab is Mo66, with its lowest 30 atoms held, in a cell of 1.11 nm² by 25 Å, with a dipole correction. Its k-mesh is 2×2 shifted for structures and 3×3 for energies, which are extrapolated from a Gaussian smearing of 0.2 eV. Each energy had a search for lower electronic states. rev-vdW-DF2's also tested for a magnet, and the other methods have spin only where it found one. In a bond or a structure the slab's atoms are marked (s) and the layer's (l), and z is from the slab's highest atom under the layer alone. Atoms count as bonded within 1.22 times the sum of their covalent radii plus 0.1 Å, and hollows of different stacking aren't told apart. Wavenumbers are with the slab held still, so by the reduced mass the stretch of a bond to one of its atoms is too low, by up to about half where that atom is much the lighter. The layer is held still too, so the stretch of a heavy atom's bond to one of its light atoms can be several times too low. The layer's copies are spectators, and whatever the equation names is added to them. Every structure has that same count, which stay whole on the slab but are arranged anew, and its energy is taken against the layer alone, as its own search arranged it, which needn't be the lowest way. What is added can squeeze the spectators into the rest of a small cell, which can cost more than on a wide face at this coverage. Only a metal atom that is added, bare or in a complex, may bond to spectators, and not if one of its ligands is their like. Any other bond to one counts as another species, and so as another step. Whether such a layer would form, or last at a process's temperature, isn't tested here.", "the_layer_alone_in_rev-vdW-DF2": {"copies_by_their_bonds": {"C to 4 Mo; O to 1 Mo": 3, "C to 3 Mo; O to 2 Mo": 2, "C to 1 Mo": 2, "C to 2 Mo; O to 1 Mo": 1, "C to 3 Mo": 1, "C to 3 Mo; O to 1 Mo": 1}}, "known_errors": ["Against 9 binding energies of H, O and small molecules on Ru, Rh and Ir, derived from measurements, the mean absolute error was 0.33 eV (29% of the mean size) in rev-vdW-DF2, 0.49 (43%) in r²SCAN+rVV10, 0.33 (29%) in optB88-vdW and 0.29 (25%) in RPBE. In rev-vdW-DF2, all of them were too strong. RPBE's error is mostly that of NH₃ and two alkanes, which it binds too weakly or not at all. In rev-vdW-DF2, 7 differences between them of over 0.2 eV (0.61 on average) were 25% off, and 100% had the right sign. So rev-vdW-DF2 missed our pass mark (0.2 eV and 25%, with differences under 50% off and 85% right in sign). Trends between faces are barely tested. No measured case had a halogen, a precursor or a large ligand, or was on Mo or a compound.", "That check is of clean faces. Among spectators only two values were checked, water's binding among O on Ru and CO's barrier to burning among O on Rh (with 0.44 of a layer, against the measured 0.5), and the mean absolute error was 0.18 eV (20% of the mean size) in rev-vdW-DF2, 0.33 (37%) in r²SCAN+rVV10, 0.18 (21%) in optB88-vdW and 0.27 (30%) in RPBE. These are too few for a pass.", "A lower arrangement may exist. A fragment that is no step's reactant has seldom had such a start.", "Of 161 random states and tops on covered faces, a search twice as long from another seed found one lower by over 0.1 eV for 29 (18%), by 1.12 eV at most, and only a higher one for 25. It found one for 1 of the 2 that had none.", "In 14 random cases with no spin in the narrower cells, VASP's r²SCAN+rVV10 gave the saddles' heights over their two ends within 0.008 eV of this program's on average (1.0% of their mean size), and 0.04 eV at worst."], "search": "The learned potential PET-MAD relaxed 68 starts, and then 32 changes to the lowest. Some were set aside, as it bonded to a spectator (18 starts); it broke up (4 starts). Another learned potential relaxed the lowest again. DFT relaxed 5 of the proposed structures.", "reaction": "CH4(g) + H2O(g) → HCO* + 2.5 H2(g)", "its_energy_eV": {"covered": {"rev-vdW-DF2": 0.72, "r²SCAN+rVV10": 0.86, "optB88-vdW": 0.64, "RPBE": 1.52, "range": "0.88 eV, 94% of their mean size (0.22 eV without RPBE)", "signs": "agree"}, "clean": {"rev-vdW-DF2": 0.19, "r²SCAN+rVV10": 0.21, "optB88-vdW": 0.16, "RPBE": 0.89}}, "rise_from_the_clean_face_eV": {"rev-vdW-DF2": 0.54, "r²SCAN+rVV10": 0.64, "optB88-vdW": 0.48, "RPBE": 0.63, "range": "0.16 eV, 28% of their mean size (0.16 eV without RPBE)", "signs": "agree"}, "in_rev-vdW-DF2": {"bonded": "C to 3 Mo; O to 2 Mo", "bonded_on_the_clean_face": "C to 3 Mo; O to 2 Mo", "bonds_to_the_slab_Å": {"C1–Mo(s)": [2.11, 2.28, 2.61], "O3–Mo(s)": [2.06, 2.2]}, "own_bonds_Å": {"C1–H2": 1.1, "C1–O3": 1.4}, "bader_charge_e": -0.94, "bader_charges_e": {"C1": -0.03, "H2": 0.1, "O3": -1.01}, "work_function_eV": {"the_layer_alone": 5.98, "with_it": 5.97}, "wavenumbers_cm-1": "202 295 337 457 540 729 967 1200 2951", "to_the_nearest_spectators_Å": ["O3–O(l) 2.88", "O3–O(l) 2.94", "C1–C(l) 2.97"], "structure_Å": "C1 0.00 0.00 0.84; H2 -0.10 -0.76 1.63; O3 0.62 1.16 1.31; Mo(s) -1.07 0.25 -0.96; Mo(s) 0.93 -1.60 -1.00; Mo(s) 1.85 0.72 -0.28; Mo(s) -0.01 2.73 -0.10; O(l) 1.35 3.93 1.10; O(l) -1.47 3.21 1.54; C(l) -2.66 -0.91 -0.13"}, "run_times": ["a search for a fragment's layers with the learned potential PET-MAD (110 atoms): 4,876 s on 16 vCPUs (AMD EPYC).", "anneals by molecular dynamics, and relaxations with a learned potential, and not DFT (86 atoms): 76 s on one shared H100.", "relaxations with a learned potential, and not DFT, 2 runs (86 to 89 atoms): 1 s each on one shared H100.", "rev-vdW-DF2 relaxation of a slab in our DFT code, 10 runs (86 to 89 atoms): 100 to 402 s each on 16 vCPUs (AMD EPYC, Intel Xeon).", "rev-vdW-DF2 single point on a slab in our DFT code, with a search for lower electronic states, 4 runs (86 to 89 atoms): 34 to 1,190 s each on 16 vCPUs (AMD EPYC, Intel Xeon).", "a search for a fragment's poses with the learned potential PET-MAD (69 atoms): 143 s on 16 vCPUs (Intel Xeon).", "a search for a fragment's poses among spectators with the learned potential PET-MAD (89 atoms): 443 s on 16 vCPUs (AMD EPYC).", "r²SCAN+rVV10 single point on a slab in our DFT code, with a search for lower electronic states, 2 runs (86 to 89 atoms): 206 to 593 s each on 16 vCPUs (AMD EPYC, Intel Xeon).", "optB88-vdW single point on a slab in our DFT code, with a search for lower electronic states, 2 runs (86 to 89 atoms): 91 to 140 s each on 16 vCPUs (AMD EPYC, Intel Xeon).", "RPBE single point on a slab in our DFT code, with a search for lower electronic states, 2 runs (86 to 89 atoms): 61 to 72 s each on 16 vCPUs (AMD EPYC).", "rev-vdW-DF2 force constants of an adsorbate by finite differences in our DFT code (89 atoms): 861 s on 16 vCPUs (Intel Xeon)."]}